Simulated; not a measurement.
{"formula": "La2MgNi4Ge3", "space_group": "P-4m2", "property": "electric field gradients and quadrupole couplings", "method": {"name": "r²SCAN", "program": "our DFT code", "known_error": "In our tests on 74 crystals, 83 quadrupole couplings of various elements lay typically 10% from the measured ones, and within 25% four times in five, though small ones can be far off."}, "notes": ["The gradients are for atoms at rest. Vzz is the tensor's principal value of largest size. A coupling is the size of eQVzz/h, for the isotope's tabulated quadrupole moment Q (Stone, IAEA, INDC(NDS)-0833, 2021). A site's number counts its element's sites in the structure's order."], "caution": "Some of these results are doubtful; see the notes after them.", "values": {"sites": {"La": {"Vzz_1e21_V_per_m2": -5.66, "asymmetry": 0.79, "Vzz_axis": "at right angles to c", "isotope": "139La", "quadrupole_coupling_size_MHz": 28.2, "highest_NQR_line_MHz": 5.63}, "Mg": {"Vzz_1e21_V_per_m2": 0.96, "asymmetry": 0.0, "isotope": "25Mg", "quadrupole_coupling_size_MHz": 4.63, "highest_NQR_line_MHz": 1.39}, "Ni1": {"Vzz_1e21_V_per_m2": 0.2, "asymmetry": 0.0, "isotope": "61Ni", "quadrupole_coupling_size_MHz": 0.784, "highest_NQR_line_MHz": 0.392}, "Ni2": {"Vzz_1e21_V_per_m2": 1.04, "asymmetry": 0.0, "isotope": "61Ni", "quadrupole_coupling_size_MHz": 4.06, "highest_NQR_line_MHz": 2.03}, "Ni3": {"Vzz_1e21_V_per_m2": 5.4, "asymmetry": 0.46, "isotope": "61Ni", "quadrupole_coupling_size_MHz": 21.2, "highest_NQR_line_MHz": 11.0}, "Ge1": {"Vzz_1e21_V_per_m2": -0.92, "asymmetry": 0.0, "isotope": "73Ge", "quadrupole_coupling_size_MHz": 4.36, "highest_NQR_line_MHz": 0.727}, "Ge2": {"Vzz_1e21_V_per_m2": -0.59, "asymmetry": 0.86, "isotope": "73Ge", "quadrupole_coupling_size_MHz": 2.8, "highest_NQR_line_MHz": 0.437}}}, "structure": {"cell": {"a": 4.191, "c": 9.927}, "sites": [["La", "2g", 0, 0.5, 0.2593], ["Mg", "1a", 0, 0, 0], ["Ni", "1c", 0.5, 0.5, 0.5], ["Ni", "1d", 0, 0, 0.5], ["Ni", "2g", 0, 0.5, 0.862], ["Ge", "1b", 0.5, 0.5, 0], ["Ge", "2g", 0, 0.5, 0.621]], "relaxed_in": "r²SCAN", "starting_structure": "a calculated one from the Alexandria database"}, "ground_state": {"method": "r²SCAN", "program": "our DFT code", "energy_above_hull_meV_per_atom": 25, "magnetic_order": "none"}, "notes_on_the_results": {"notes": ["The gradient at Ni1, Ni2 and Ni3 is less sure than the known error says. In our repeats of gradients over 0.3 × 10²¹ V/m² that passed our other checks, our DFT code's and VASP's sizes differed by over a quarter at 17 of 48 sites of Ni and 12 of 44 of Ir, against 4% of all others.", "At Mg, Ni1, Ni2, Ni3, Ge1 and Ge2, a coarser mesh of k-points may change the gradient by up to a quarter, or by 0.04 × 10²¹ V/m² where it is small.", "Where the asymmetry is near 1, Vzz's sign and axis say little."]}, "run_times": {"this_property": ["Our DFT code, r²SCAN single point with electric field gradients, 2 runs (10 atoms): 28 s (1,152 k-points) and 48 s (2,250 k-points) on 16 vCPUs (AMD EPYC)."]}}